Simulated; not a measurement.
{"property": "formation energy and charge levels of a defect in a 2D semiconductor or insulator", "host": "monolayer MoS₂ (2H) under 4% biaxial tension", "formula": "MoS2", "defect": "Sn on a site of Mo", "symbol": "Sn_Mo", "series": ["Atoms on a site of Mo, in monolayer MoS₂ under 4% biaxial tension, with what is put in changing", "Sn_Mo in monolayer MoS₂, with the biaxial strain changing"], "method": "Plane-wave PAW DFT in our DFT code, on a free-standing monolayer that repeats only in its plane, with no symmetry and no vibrations. r²SCAN+rVV10 made 63 rough relaxations in a cell of 48 sites at one k-point, from different sites, remade bonds, random moves and net spins, and from the lowest neutral shapes among 120 relaxations in a learned potential. The search had no starts from the learned potential PET-MAD. In 3,051 other cases its starts gave a neutral form over 0.1 eV (4% of a typical gap) below the other first starts' in 1.0%, and such a form of another defect in 2.4%. That test covered only neutral states. r²SCAN+rVV10 relaxed the lowest few at each charge in the main cell of 108 sites at Γ, and HSE06, which has no dispersion here, relaxed the lowest few of those, and each charge's shape at the next. r²SCAN+rVV10 also tried HSE06's lowest. rev-vdW-DF2 relaxed only r²SCAN+rVV10's lowest, or failing that HSE06's. Each of these three functionals has its own lattice, which is strained and held. Forces were brought under 0.025 eV/Å. The charges from −2 to +2 were tried. The screened hybrid is a single point on HSE06's structure. It is r²SCAN with a share of exact exchange that follows the sheet's calculated screening, from 5% at short range to 100% at long range. Spin–orbit coupling is only in the values that name it, which are single points with any moment along the normal. Each listed charge's lowest state in the main cell was tested by our DFT code's search for lower electronic states. A charged cell is corrected to a lone defect by our own form of the dielectric-slab correction (after Komsa and others, Phys. Rev. X 4, 031044), with r²SCAN+rVV10's static polarisabilities and the far atoms' potentials.", "lab_check_and_known_error": "This kind missed its lab check for levels, sites and ionisation energies, and passed it for the type of doping. The levels were measured by tunnelling in Mo and W dichalcogenides on substrates, while these sheets are free, and are themselves uncertain by 0.1 to 0.35 eV. With spin–orbit shifts added, HSE06's one-electron levels missed 21 measured depths by 0.30 eV on average (14% of the gap, against a mark of 10%), mostly by being shallower, and ordered 87% of clearly different pairs rightly. Its charge transition levels missed 12 by 0.29 eV (15%), the screened hybrid's by 0.27 (14%), and both ordered only 55% rightly. HSE06 had the measured type of doping in 24 of 26 cases, and the site, shape or spin in 10 of 14, some of them measured on thicker crystals, and two hosts' ionisation energies missed by 3% on average. Before doubtful measurements were set aside those were 25 of 29, 10 of 15 and, for three hosts, 6%. No formation energy was checked against a measurement. In r²SCAN+rVV10, and mostly in Mo and W dichalcogenides, a cell about twice as large moved formation energies and levels by 0.02 eV on average (under 1% of the mean energy or gap), though a shallow carrier's can move by 0.2. In that functional VASP repeated 49 formation energies to 0.02 eV on average (0.7% of their mean size), and 99 levels to under 0.01 eV (0.3% of the gap). In 59 cases from across this kind, a search with three times the starts found an HSE06 state that was over 0.1 eV lower (4% of a typical gap) at 10 of 195 charges, by up to 0.85 eV, though at none in a Mo or W dichalcogenide.", "definitions": "A defect counts as named while its guests stay near their sites and no other atom leaves its own by most of a bond. Other defects of the same atoms, such as swaps, weren't searched in full. Charge transition levels are thermodynamic, between the lowest shapes and spins found at each charge, and include the weakly screened energy of charging a sheet in vacuum. Of the band gaps, only the screened hybrid's and G₀W₀'s have that energy too, so a level just beyond another method's edge (a negative depth) can be inside a free sheet's gap. The screened hybrid's depths can be a few tenths of an eV too large, as its gap is mostly wider than G₀W₀'s and lacks spin–orbit coupling. A substrate or a dielectric would narrow the gap, and make donors and acceptors shallower. A carrier spreads over the cell if its mean weight on the outer half of the atoms is over 60% of that on all. A charge that is only such a carrier isn't counted, and a method that doesn't hold a charge has no value for its levels. A defect that is positive at mid-gap acts as a donor, and one that is negative as an acceptor, while a neutral one may still be a deep trap. There two charges are given where a level lies within 0.1 eV, and a neutral defect's spread carrier counts as given up. The screening length is 2π times the in-plane polarisability. One-electron levels are Kohn–Sham eigenvalues above that method's valence band, aligned by the far atoms with no charge correction. They're among the ten bands on either side of the last filled one, less those that spread over the cell. Without spin or spin–orbit coupling each holds two electrons. HSE06's solid reservoirs have r²SCAN+rVV10's cells, which are scaled to its own minimum unless they hold layers, chains or molecules. In a limit that is rich in one of the host's elements, the monolayer sets the other's, and no further compound is considered. A method in which the monolayer is unstable against its elements has no such limits. Heights count from the bent sheet, and nearest atoms are in Å from the defect's middle, with z along the normal. Moments are Hirshfeld's. A small v is a vacancy.", "notes": ["Sn_Mo(+1) has another spin within 0.05 eV in HSE06, so its spin is undecided.", "Sn_Mo(0) has another spin within 0.05 eV in HSE06, so its spin is undecided.", "Sn_Mo(-1) has opposed moments in HSE06, which favours them, so it may be a broken-symmetry stand-in for the true spin state. Its largest moment is 0.5 μB there, and 0.5 in r²SCAN+rVV10.", "At the charge +2, HSE06 didn't hold a further hole at the defect."], "host_values": {"lattice_constants_Å": {"HSE06": [3.276], "r²SCAN+rVV10": [3.299], "rev-vdW-DF2": [3.297]}, "bonds_in_HSE06_Å": {"Mo–S": [2.42]}, "band_gap_eV": {"HSE06": 1.29, "screened hybrid": 1.76, "r²SCAN+rVV10": 0.88, "rev-vdW-DF2": 0.9, "r²SCAN+rVV10 with spin–orbit coupling": 0.88}, "valence_band_from_the_vacuum_eV": {"HSE06": -6.16, "screened hybrid": -6.36, "r²SCAN+rVV10": -5.9, "rev-vdW-DF2": -5.94, "r²SCAN+rVV10 with spin–orbit coupling": -5.9}, "static_screening_length_in_r²SCAN+rVV10_Å": 46.4, "formation_energy_eV_per_formula_unit": {"HSE06": -2.77, "r²SCAN+rVV10": -2.63, "rev-vdW-DF2": -2.54}}, "formation_energy_when_neutral_eV": {"from α-Sn and bcc Mo": {"HSE06": 4.16, "r²SCAN+rVV10": 3.85, "rev-vdW-DF2": 3.97}, "on the two limits": "They are lower bounds, since a guest's own compounds with the host's elements may form first, which can raise them by several eV.", "Mo-rich, with Sn from α-Sn": {"HSE06": 4.16, "r²SCAN+rVV10": 3.85, "rev-vdW-DF2": 3.97}, "S-rich, with Sn from α-Sn": {"HSE06": 1.39, "r²SCAN+rVV10": 1.22, "rev-vdW-DF2": 1.43}}, "charge_with_the_Fermi_level_at_mid_gap": {"HSE06": "0 or -1", "screened hybrid": "0 or -1", "r²SCAN+rVV10": "0 or -1", "rev-vdW-DF2": "0 or -1"}, "charges_stable_within_the_gap": {"HSE06": [0, -1], "screened hybrid": [1, 0, -1]}, "charge_transition_levels": [{"transition": "(+1/0)", "from_the_vacuum_eV": {"HSE06": -6.18, "screened hybrid": -6.15, "r²SCAN+rVV10": -6.16, "rev-vdW-DF2": -6.25, "r²SCAN+rVV10 with spin–orbit coupling": -6.16}, "above_the_valence_band_eV": {"HSE06": -0.02, "screened hybrid": 0.21, "r²SCAN+rVV10": -0.26, "rev-vdW-DF2": -0.31, "r²SCAN+rVV10 with spin–orbit coupling": -0.26}, "below_the_conduction_band_eV": {"HSE06": 1.31, "screened hybrid": 1.55, "r²SCAN+rVV10": 1.14, "rev-vdW-DF2": 1.21, "r²SCAN+rVV10 with spin–orbit coupling": 1.13}}, {"transition": "(0/-1)", "from_the_vacuum_eV": {"HSE06": -5.43, "screened hybrid": -5.39, "r²SCAN+rVV10": -5.41, "rev-vdW-DF2": -5.49, "r²SCAN+rVV10 with spin–orbit coupling": -5.41}, "above_the_valence_band_eV": {"HSE06": 0.73, "screened hybrid": 0.98, "r²SCAN+rVV10": 0.49, "rev-vdW-DF2": 0.45, "r²SCAN+rVV10 with spin–orbit coupling": 0.49}, "below_the_conduction_band_eV": {"HSE06": 0.56, "screened hybrid": 0.78, "r²SCAN+rVV10": 0.39, "rev-vdW-DF2": 0.45, "r²SCAN+rVV10 with spin–orbit coupling": 0.39}}, {"transition": "(-1/-2)", "from_the_vacuum_eV": {"HSE06": -4.57, "screened hybrid": -4.58, "r²SCAN+rVV10": -4.61, "rev-vdW-DF2": -4.67, "r²SCAN+rVV10 with spin–orbit coupling": -4.61}, "above_the_valence_band_eV": {"HSE06": 1.58, "screened hybrid": 1.78, "r²SCAN+rVV10": 1.29, "rev-vdW-DF2": 1.27, "r²SCAN+rVV10 with spin–orbit coupling": 1.29}, "below_the_conduction_band_eV": {"HSE06": -0.3, "screened hybrid": -0.02, "r²SCAN+rVV10": -0.41, "rev-vdW-DF2": -0.36, "r²SCAN+rVV10 with spin–orbit coupling": -0.42}}], "agreement_of_the_methods": "HSE06, r²SCAN+rVV10 and rev-vdW-DF2 agree on the sign of the formation energy from the elements, and span 0.31 eV, or 7% of the largest. HSE06, screened hybrid, r²SCAN+rVV10 and rev-vdW-DF2 agree on its charge at mid-gap, though a level lies close to there. From the vacuum, the 4 functionals' (+1/0) levels span 0.10 eV, or 8% of HSE06's gap. From the vacuum, the 4 functionals' (0/-1) levels span 0.10 eV, or 8% of HSE06's gap. From the vacuum, the 4 functionals' (-1/-2) levels span 0.10 eV, or 8% of HSE06's gap.", "states": [{"charge": 1, "method": "HSE06", "net_spin_μB": 3, "structure": "One Sn lies on a site of Mo, with 6 S at 2.58 Å and 6 Mo at 3.43 Å.", "largest_moments_μB": ["Mo 0.46", "Mo 0.46", "Mo 0.46", "Mo 0.46", "Mo 0.46", "Mo 0.46", "Sn 0.12"], "Bader_charges_e": ["Sn +1.59"], "one_electron_levels_in_the_gap_eV": {"HSE06": ["0.89: up, empty, 79% on Mo, 20% on S", "0.62: down, empty, 66% on Mo, 25% on S, 9% on Sn", "0.69 (×2): down, empty, 66% on Mo, 31% on S"], "r²SCAN+rVV10 with spin–orbit coupling": ["0.16 (×2): empty", "0.22: empty", "0.56: empty"]}, "charge_correction_eV": 0.69, "nearest_atoms": ["Sn 0.00 0.00 0.00", "S 1.80 -1.04 1.53", "S 0.00 2.08 1.53", "S 0.00 2.08 -1.53", "S 1.81 -1.04 -1.53", "S -1.80 -1.04 -1.53", "S -1.80 -1.04 1.53", "Mo 3.43 -0.04 0.00", "Mo -1.68 2.99 0.00", "Mo 1.75 -2.95 0.00", "Mo 1.68 2.99 0.00", "Mo -3.42 -0.04 0.00", "Mo -1.75 -2.95 0.00"], "next_states_found": [{"higher_by_eV": {"HSE06": 0.0}, "net_spin_μB": 1, "structure": "One Sn lies on a site of Mo, with 6 S at 2.58 Å and 6 Mo at 3.43 Å. Its moments are opposed (a broken-symmetry state), so this isn't a true gap between multiplets."}]}, {"charge": 0, "method": "HSE06", "net_spin_μB": 2, "structure": "One Sn lies on a site of Mo, with 6 S at 2.56 (×4) and 2.63 (×2) Å and 6 Mo at 3.41 (×4) and 3.46 (×2) Å.", "largest_moments_μB": ["Mo 0.48", "Mo 0.48", "Mo 0.48", "Mo 0.48", "Mo -0.11", "Sn 0.08", "Mo -0.05"], "Bader_charges_e": ["Sn +1.59"], "one_electron_levels_in_the_gap_eV": {"HSE06": ["0.00: up, filled, 66% on Mo, 31% on S", "1.04: up, empty, 79% on Mo, 21% on S", "0.76: down, empty, 67% on Mo, 26% on S, 7% on Sn", "0.82: down, empty, 66% on Mo, 31% on S"], "r²SCAN+rVV10 with spin–orbit coupling": ["0.26: empty", "0.31: empty", "0.68: empty"]}, "nearest_atoms": ["Sn 0.00 0.00 0.00", "S 0.00 2.06 1.52", "S 0.00 2.06 -1.52", "S 1.79 -1.03 1.52", "S 1.79 -1.03 -1.52", "S -1.85 -1.07 1.52", "S -1.85 -1.07 -1.52", "Mo 3.40 0.01 0.00", "Mo 1.71 2.94 0.00", "Mo -1.67 2.97 0.00", "Mo 1.74 -2.93 0.00", "Mo -3.46 -0.07 0.00", "Mo -1.79 -2.96 0.00"], "next_states_found": [{"higher_by_eV": {"HSE06": 0.0}, "net_spin_μB": 0, "structure": "One Sn lies on a site of Mo, with 6 S at 2.56 (×4) and 2.62 (×2) Å and 6 Mo at 3.41 (×4) and 3.46 (×2) Å. Its moments are opposed (a broken-symmetry state), so this isn't a true gap between multiplets."}, {"higher_by_eV": {"HSE06": 0.36}, "net_spin_μB": 4, "structure": "One Sn lies on a site of Mo, with 6 S at 2.58 Å and 6 Mo at 3.45 Å."}]}, {"charge": -1, "method": "HSE06", "net_spin_μB": 1, "structure": "One Sn lies on a site of Mo, with 6 S at 2.55 (×2) and 2.60 (×4) Å and 6 Mo at 3.41 (×2) and 3.45 (×4) Å.", "largest_moments_μB": ["Mo 0.53", "Mo 0.53", "Mo -0.36", "Mo -0.36", "Mo 0.31", "Mo 0.30", "Mo -0.05"], "Bader_charges_e": ["Sn +1.57"], "one_electron_levels_in_the_gap_eV": {"HSE06": ["0.01: up, filled, 66% on Mo, 30% on S", "0.07: up, filled, 69% on Mo, 30% on S", "1.26: up, empty, 77% on Mo, 22% on S", "0.10: down, filled, 66% on Mo, 28% on S, 6% on Sn", "0.94: down, empty, 67% on Mo, 30% on S"], "r²SCAN+rVV10 with spin–orbit coupling": ["0.03 (×2): filled", "0.07 (×2): filled", "0.42: empty"]}, "charge_correction_eV": 0.69, "nearest_atoms": ["Sn 0.00 0.00 0.00", "S 1.78 -1.02 1.51", "S 1.78 -1.02 -1.51", "S 0.01 2.11 1.51", "S 0.01 2.11 -1.51", "S -1.82 -1.06 1.51", "S -1.82 -1.06 -1.51", "Mo 1.72 -2.95 0.00", "Mo 3.41 -0.02 0.00", "Mo -1.65 3.02 0.00", "Mo -3.44 -0.08 0.00", "Mo -1.74 -2.97 0.00", "Mo 1.70 3.00 0.00"]}, {"charge": -2, "method": "HSE06", "net_spin_μB": 0, "structure": "One Sn lies on a site of Mo, with 6 S at 2.57 Å and 6 Mo at 3.43 Å.", "Bader_charges_e": ["Sn +1.61"], "one_electron_levels_in_the_gap_eV": {"HSE06": ["0.18: filled, 70% on Mo, 24% on S, 6% on Sn", "0.22 (×2): filled, 67% on Mo, 31% on S"], "r²SCAN+rVV10 with spin–orbit coupling": ["0.16 (×4): filled", "0.22 (×2): filled"]}, "charge_correction_eV": 2.78, "nearest_atoms": ["Sn 0.00 0.00 0.00", "S 0.00 2.08 1.51", "S 0.00 2.08 -1.51", "S -1.80 -1.04 -1.51", "S 1.80 -1.04 1.51", "S -1.80 -1.04 1.51", "S 1.81 -1.04 -1.51", "Mo -1.73 -2.95 0.00", "Mo 1.70 2.98 0.00", "Mo -1.69 2.98 0.00", "Mo 1.73 -2.96 0.00", "Mo 3.43 -0.02 0.00", "Mo -3.43 -0.02 0.00"]}], "lowest_neutral_shapes_of_the_search": [{"method": "r²SCAN+rVV10, roughly, in the small cell", "above_the_lowest_eV": 0.0, "net_spin_μB": 2, "structure": "One Sn lies on a site of Mo, with 6 S at 2.57 (×4) and 2.62 (×2) Å and 6 Mo at 3.42 (×4) and 3.44 (×2) Å."}, {"method": "r²SCAN+rVV10, roughly, in the small cell", "above_the_lowest_eV": 1.19, "net_spin_μB": 0, "structure": "One Sn lies 0.71 Å sideways from a site of Mo, with 6 S at 2.49 (×4) and 2.78 (×2) Å and 2 Mo at 2.85 Å. Of the host's atoms, these have drawn together: S–S from 3.04 to 2.10 Å."}], "run_times": ["r²SCAN+rVV10 single point in our DFT code (48 atoms): 20 s on 4 vCPUs (AMD EPYC).", "r²SCAN+rVV10 rough relaxations of the search, up to eight in turn, in our DFT code, 15 runs (48 atoms): 25 to 654 s each on 4 vCPUs (AMD EPYC, AMD EPYC 9755).", "relaxations with a learned potential, and not DFT (48 atoms): 9 s on one shared H100.", "r²SCAN+rVV10 single point in our DFT code, 6 runs (108 atoms): 23 to 133 s each on 16 vCPUs (AMD EPYC, AMD EPYC 9755, Intel Xeon 6975P-C).", "r²SCAN+rVV10 relaxation in our DFT code, 10 runs (108 atoms): 35 to 118 s each on 16 vCPUs (AMD EPYC, AMD EPYC 9755).", "HSE06 single point in our DFT code (108 atoms): 11 s on one H200.", "HSE06 relaxation in our DFT code, 8 runs (108 atoms): 14 to 32 s each on one H200.", "HSE06 relaxation in our DFT code (108 atoms): 14 s on one H100.", "HSE06 search for a lower electronic state in our DFT code, 4 runs (108 atoms): 37 to 181 s each on one H100.", "r²SCAN+rVV10 search for a lower electronic state in our DFT code, 5 runs (108 atoms): 274 to 1,891 s each on 16 vCPUs (AMD EPYC 9755, Intel Xeon 6975P-C).", "screened hybrid single point in our DFT code (108 atoms): 22 s on one H200.", "screened hybrid single point with a search for a lower electronic state in our DFT code, 4 runs (108 atoms): 33 to 97 s each on one H100.", "rev-vdW-DF2 single point in our DFT code (108 atoms): 31 s on 16 vCPUs (AMD EPYC).", "rev-vdW-DF2 relaxation with a search for a lower electronic state in our DFT code, 4 runs (108 atoms): 59 to 375 s each on 16 vCPUs (AMD EPYC 9755, Intel Xeon 6975P-C).", "r²SCAN+rVV10 spin–orbit single point in our DFT code (108 atoms): 16 s on one H200.", "r²SCAN+rVV10 spin–orbit single point with a search for a lower electronic state in our DFT code, 4 runs (108 atoms): 16 to 37 s each on one H100."]}